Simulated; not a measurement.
{"formula": "Ag3Bi3ZrSe8", "space_group": "R-3m", "property": "phonon spectrum", "method": {"name": "harmonic phonons by finite displacements in r²SCAN+rVV10", "program": "Our DFT code for the forces and phonopy 4.13 for the dynamical matrices, with our own scripts for the force constants, their interpolation and the sums", "known_error": "In our tests of r²SCAN, 11 of 136 crystals with a measured structure had an imaginary mode, and in 7 crystals whose lowest mode was at 20i to 73i cm⁻¹, VASP's lay within 9 cm⁻¹ of it. Those tests had phonopy's usual interpolation, and not this one, which hasn't been tested against measurement. It's least sure for the softest sound waves, which it can make too stiff or too soft, above all in layers, chains or molecules."}, "notes": ["The force constants are from frozen waves at 4 distinct wavevectors, on a superlattice that is at least 16 Å across.", "The LO–TO splitting is from Born charges and ε∞ found by perturbation theory in our DFT code with r²SCAN.", "The optical frequencies at Γ are without the shift of the longitudinal modes.", "The zone's boundary is listed only where a wave doubles the cell.", "A negative frequency is an imaginary one.", "Wavevectors q are in the reciprocal axes of the conventional cell.", "The vibrations are calculated without spin–orbit coupling, which can shift them with such heavy atoms.", "The remaining notes are on the crystal's structure and ground state.", "r²SCAN+rVV10 puts Cu's and Ag's filled d levels too high, so such a compound's gap is typically 0.6 to 1.1 eV too narrow, and can close.", "With spin–orbit coupling a gap in r²SCAN+rVV10 is usually too narrow, so it needn't be nearer the real one than the gap without."], "caution": "Some of these results are doubtful; see the notes after them.", "structure": {"cell": {"a": 8.234, "c": 19.555}, "sites": [["Ag", "9d", 0.5, 0, 0.5], ["Bi", "9e", 0.5, 0, 0], ["Zr", "3a", 0, 0, 0], ["Se", "6c", 0, 0, 0.2441], ["Se", "18h", 0.156, 0.844, 0.0812]], "relaxed_in": "r²SCAN+rVV10", "starting_structure": "a calculated one from the Alexandria database"}, "values": {"has_imaginary_modes": true, "most_imaginary_frequency_cm-1": -22, "most_imaginary_at": "Γ", "highest_frequency_cm-1": 198, "optical_frequencies_at_gamma_cm-1": [-22, 14, 14, 33, 46, 46, 52, 52, 59, 60, 63, 63, 68, 68, 80, 83, 83, 100, 100, 101, 103, 112, 112, 123, 123, 126, 126, 129, 129, 129, 129, 138, 138, 139, 148, 162, 162, 163, 172, 183, 183, 185], "highest_longitudinal_frequency_at_gamma_cm-1": 194, "frequencies_at_zone_boundary_cm-1": {"q = (1/2, 0, 1/2)": [15, 33, 33, 34, 39, 46, 50, 52, 52, 54, 54, 58, 59, 65, 66, 69, 70, 73, 74, 76, 79, 81, 84, 90, 92, 102, 112, 133, 135, 137, 137, 140, 142, 142, 143, 150, 150, 153, 154, 158, 168, 171, 172, 180, 195], "q = (0, 0, 3/2)": [18, 21, 21, 40, 40, 48, 50, 54, 54, 57, 57, 58, 61, 61, 63, 63, 68, 68, 74, 74, 74, 74, 75, 83, 95, 95, 117, 131, 131, 138, 138, 139, 140, 140, 145, 145, 148, 154, 158, 160, 160, 171, 172, 172, 198], "q = (0, 1/2, 1)": [20, 25, 28, 30, 33, 38, 44, 47, 48, 56, 57, 60, 65, 71, 77, 79, 80, 81, 88, 90, 92, 103, 104, 105, 109, 118, 124, 124, 127, 127, 132, 133, 133, 135, 142, 144, 150, 150, 154, 156, 158, 170, 177, 180, 188]}, "dispersion_cm-1": {"(ζ, 0, 0)": {"ζ = 0": [-22, 0, 0, 0, 14, 15, 33, 46, 46, 52, 54, 59, 60, 63, 64, 68, 70, 80, 83, 100, 100, 101, 103, 112, 112, 123, 123, 126, 126, 129, 129, 129, 129, 138, 138, 139, 148, 159, 162, 162, 163, 172, 183, 185, 193], "ζ = 3/4*": [17, 28, 29, 35, 42, 47, 50, 51, 52, 55, 56, 60, 62, 63, 66, 67, 72, 74, 77, 80, 87, 92, 92, 102, 102, 111, 113, 115, 119, 126, 136, 138, 140, 142, 144, 146, 149, 153, 158, 159, 163, 170, 172, 182, 192], "ζ = 3/2": [20, 25, 28, 30, 33, 38, 44, 47, 48, 56, 57, 60, 65, 71, 77, 79, 80, 81, 88, 90, 92, 103, 104, 105, 109, 118, 124, 124, 127, 127, 132, 133, 133, 135, 142, 144, 150, 150, 154, 156, 158, 170, 177, 180, 188]}, "(ζ, ζ, 0)": {"ζ = 0": [-22, 0, 0, 0, 14, 15, 33, 46, 46, 52, 54, 59, 60, 63, 64, 68, 70, 80, 83, 100, 100, 101, 103, 112, 112, 123, 123, 126, 126, 129, 129, 129, 129, 138, 138, 139, 148, 159, 162, 162, 163, 172, 183, 185, 193], "ζ = 1/3*": [20, 29, 29, 35, 44, 45, 48, 49, 52, 56, 57, 59, 62, 68, 70, 72, 81, 81, 84, 87, 91, 92, 97, 101, 102, 112, 115, 117, 123, 124, 135, 139, 140, 141, 145, 150, 152, 153, 155, 155, 161, 170, 176, 185, 185], "ζ = 1/2": [20, 25, 28, 30, 33, 38, 44, 47, 48, 56, 57, 60, 65, 71, 77, 79, 80, 81, 88, 90, 92, 103, 104, 105, 109, 118, 124, 124, 127, 127, 132, 133, 133, 135, 142, 144, 150, 150, 154, 156, 158, 170, 177, 180, 188]}, "(0, 0, ζ)": {"ζ = 0": [-20, 0, 0, 0, 14, 14, 33, 46, 46, 52, 52, 59, 60, 63, 63, 68, 68, 83, 83, 89, 100, 100, 103, 104, 112, 112, 123, 123, 126, 126, 129, 129, 129, 129, 138, 138, 144, 154, 162, 162, 163, 172, 183, 183, 194], "ζ = 3/4*": [-4, 19, 19, 30, 30, 37, 39, 49, 49, 55, 55, 56, 62, 62, 65, 65, 65, 78, 78, 84, 90, 92, 92, 95, 99, 99, 122, 125, 125, 133, 135, 135, 138, 138, 139, 139, 147, 151, 162, 162, 162, 172, 178, 178, 196], "ζ = 3/2": [18, 21, 21, 40, 40, 48, 50, 54, 54, 57, 57, 58, 61, 61, 63, 63, 68, 68, 74, 74, 74, 74, 75, 83, 95, 95, 117, 131, 131, 138, 138, 139, 140, 140, 145, 145, 148, 154, 158, 160, 160, 171, 172, 172, 198]}}, "density_of_states": {"bin_width_cm-1": 10, "percent_of_modes": [0, 2, 4, 5, 5, 10, 7, 6, 5, 6, 4, 4, 5, 7, 8, 8, 4, 4, 3, 1], "percent_imaginary": 0.2}, "mean_frequency_cm-1": null, "zero_point_energy_meV_per_atom": null, "vibrational_entropy_J_per_K_mol_atoms": null, "isochoric_heat_capacity_J_per_K_mol_atoms": null}, "ground_state": {"method": "r²SCAN+rVV10", "program": "our DFT code", "energy_above_hull_meV_per_atom": 25, "magnetic_order": "none"}, "notes_on_the_results": {"notes": ["For the interpolation, each force constant, apart from the dipoles' part, which is summed by Ewald's method, is shared among its pair's periodic images, with weights that fall as the seventh power of their distance, and the shares are then adjusted to meet Born and Huang's conditions of rotational invariance and zero stress. That leaves the modes at the superlattice's own wavevectors as they were calculated.", "There are imaginary modes at 1 of the 4 wavevectors that were calculated. The lowest calculated mode is 22i cm⁻¹ at Γ. It has 48% of its kinetic energy on Zr, 32% on Se and 15% on Bi. Zr moves furthest. So the crystal would probably distort at 0 K, unless zero-point motion prevents it. Heat can make such a structure stable, which harmonic phonons can't show.", "The sums over the modes don't count as values, since they need every mode to be real. With every imaginary mode, which is 0.2% of all, taken as a real one of the same size, the sums over the zone give a mean frequency of 100 cm⁻¹, a zero-point energy of 18.6 meV per atom, and at 298 K an entropy of 47.1 and a heat capacity of 24.4 J/(K·mol of atoms).", "The dispersion's lines are in the reciprocal axes of the conventional cell, and run from Γ up to the wave that doubles the primitive cell. A point with * is interpolated, which is least sure for the lowest branches, and can make a real mode imaginary, or an imaginary one real. At ζ = 0 the longitudinal modes have their shift for that direction."]}, "run_times": {"this_property": ["Our DFT code, r²SCAN+rVV10 single point, 50 runs: from 27 s (15 atoms, 6×6×6 k-mesh) to 7.2 min (30 atoms, 108 k-points) on 16 vCPUs (Intel Xeon), summing to 3.0 h.", "Our DFT code, r²SCAN DFPT permittivity and Born charges with their ground state (15 atoms, 4×4×4 k-mesh, 6×6×6 k-mesh for the density and further k-points of its own for the field's response): 7.4 min on 16 vCPUs (Intel Xeon).", "phonopy, phonon spectrum and thermal properties from given force constants (15 atoms): 3 s on 4 vCPUs (AMD EPYC).", "phonopy, phonon spectrum and thermal properties from given force constants (15 atoms): 19 s on 1 vCPU (Intel Xeon).", "phonopy, phonon density of states from given force constants (15 atoms): 3 s on 1 vCPU (Intel Xeon).", "phonopy, phonon dispersion from given force constants (15 atoms): 1 s on 1 vCPU (Intel Xeon).", "Together these used 50 vCPU-hours."]}}